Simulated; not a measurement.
{"formula": "U2ZrS5", "space_group": "Pnma", "property": "lattice thermal conductivity", "of": {"temperature_K": 600}, "method": {"name": "the phonons' Boltzmann equation with three-phonon, four-phonon and isotope scattering but none by electrons or spins, and wave-like tunnelling between branches, on forces from r²SCAN", "program": "The DFT code, phono3py 4.13 and FourPhonon 1.3, with our own scripts for the force constants", "known_error": "In our test of r²SCAN near 300 K on 7 crystals with such strongly damped phonons, it was typically a factor of 1.4 from the measured value, and mostly too low. None of those was a metal or a magnet, or held hydrogen."}, "notes": ["The crystal is taken as perfectly ordered, and any mixing of its elements on one kind of site, as in a solid solution, would usually lower the conductivity, and greatly if their masses differ widely.", "The conductivity is a mean over directions, for the perfect lattice as it is at 0 K, whether or not that survives to this temperature.", "The force constants were fitted to the forces in 46 randomly displaced supercells, without the long-range forces of Born charges, which need a gap.", "The forces are those of the ferromagnetic state that was calculated, at 0 K. Heat that the spins carry is left out, and so is their scattering of phonons. That scattering would lower the lattice's part, above all where the spins are disordered.", "In r²SCAN the crystal has no gap, or one of under 0.1 eV. Heat that electrons carry, which is most of a good metal's, is left out, and so is their scattering of phonons. In our test, InAs, InSb and black phosphorus, whose calculated gaps are under 0.1 eV, came within 13% of their measured conductivities. Cu, TiC and θ-TaN came within 15% of the lattice's part in published calculations that have that scattering, but W was 4 times as high. Al was about 2 to 3.5 times as high as published even without it. TiN, HfN, TaC and NbC, which were checked for their high values, were 4 to 9 times as high as published lattice parts.", "The strongest bonds set the cubic forces' share, which says little of a loosely held atom.", "The carriers' medians are weighted by the heat that each mode carries, and that of the free path needn't be the product of the other two. These medians follow whichever modes still carry the heat, so more scattering can raise them.", "Branches are counted from the lowest at each wavevector.", "The phonons' mesh has 175 wavevectors, and a listed mode's share of the heat is that of all its equivalent wavevectors together. The modes nearest Γ also stand for the longer waves that the mesh misses, so their shares, and those of the lowest frequencies, depend on the mesh.", "Tunnelling between branches is in the conductivity, and is left out of the shares of the heat and of the medians.", "The heat capacity and the diffusivity too are the vibrations' alone.", "The supercells' electrons are smeared by 0.2 eV, which weakens any anomaly that comes from the Fermi surface.", "Wavevectors q are in the reciprocal axes of the conventional cell.", "The vibrations are calculated without spin–orbit coupling, which can shift them with such heavy atoms.", "The remaining notes are on the crystal's structure and ground state.", "A partly filled 5f shell has several states in r²SCAN, and a calculation can end in one that is up to 0.1 eV per atom above the lowest, with another gap and another ranking of the magnetic orders.", "The ground state's moments on uranium are the spins alone, without the orbital moments that spin–orbit coupling brings. The real moments on uranium, and their order, may be quite different, or they may vanish.", "r²SCAN puts the filled 5f levels of uranium too high and the empty ones too low, which can close a gap, and then makes its magnetic order unreliable.", "r²SCAN can give a metal moments that are too large, or that the real one lacks, and can choose the wrong order."], "caution": "Some of these results are doubtful; see the notes after them.", "structure": {"cell": {"a": 11.658, "b": 7.863, "c": 7.397}, "sites": [["U", "8d", 0.1783, 0.0006, 0.03], ["Zr", "4c", 0.4945, 0.25, 0.0766], ["S", "4c", 0.2075, 0.25, 0.3167], ["S", "4c", 0.3168, 0.25, 0.8401], ["S", "4c", 0.4973, 0.25, 0.4463], ["S", "8d", 0.0885, 0.0367, 0.6647]], "relaxed_in": "r²SCAN", "starting_structure": "a calculated one from the Materials Project"}, "values": {"conductivity_W_per_m_K": 1.2, "conductivity_by_axis_W_per_m_K": {"a": 0.89, "b": 1.5, "c": 1.1}, "isotopically_pure_conductivity_W_per_m_K": 1.2, "conductivity_in_100_nm_grains_W_per_m_K": 0.96, "conductivity_by_axis_within_one_100_nm_grain_W_per_m_K": {"a": 0.69, "b": 1.3, "c": 0.91}, "frequency_below_which_heat_is_carried_in_100_nm_grains_cm-1": {"50%": 43, "90%": 108}, "percent_of_heat_by_the_lowest_three_branches_in_100_nm_grains": 63, "lattice_thermal_diffusivity_mm2_per_s": 0.62, "isochoric_heat_capacity_MJ_per_m3_K": 1.91, "heat_carriers": {"median_free_path_nm": 20, "median_speed_km_per_s": 2.1, "median_lifetime_ps": 8.4, "percent_of_heat_capacity_that_carries_half_the_heat": 0.56}, "frequency_below_which_heat_is_carried_cm-1": {"50%": 36, "90%": 103}, "percent_of_heat_by_frequency_cm-1": {"0 to 40": 53, "40 to 60": 26, "60 to 80": 6, "80 to 100": 4, "100 to 120": 5, "120 to 140": 2, "140 to 160": 1, "over 160": 5}, "percent_of_heat_by_branch": {"1": 27, "2": 21, "3": 23, "4": 4, "5": 2, "6": 0, "7 to 96": 22}, "modes_that_carry_the_most_heat": [{"branch": 3, "at": "q = (0, 0, 1/7)", "equivalent_wavevectors": 2, "frequency_cm-1": 27, "speed_km_per_s": 4.0, "lifetime_ps": 19, "percent_of_heat": 3.7}, {"branch": 3, "at": "q = (1/5, 0, 0)", "equivalent_wavevectors": 2, "frequency_cm-1": 22, "speed_km_per_s": 3.5, "lifetime_ps": 30, "percent_of_heat": 3.7}, {"branch": 3, "at": "q = (1/5, 1/5, 0)", "equivalent_wavevectors": 4, "frequency_cm-1": 44, "speed_km_per_s": 3.7, "lifetime_ps": 10, "percent_of_heat": 3.5}, {"branch": 3, "at": "q = (0, 1/5, 0)", "equivalent_wavevectors": 2, "frequency_cm-1": 36, "speed_km_per_s": 3.8, "lifetime_ps": 14, "percent_of_heat": 3.5}, {"branch": 3, "at": "q = (1/5, 0, 1/7)", "equivalent_wavevectors": 4, "frequency_cm-1": 33, "speed_km_per_s": 3.2, "lifetime_ps": 14, "percent_of_heat": 3.0}, {"branch": 3, "at": "q = (0, 1/5, 1/7)", "equivalent_wavevectors": 4, "frequency_cm-1": 46, "speed_km_per_s": 3.7, "lifetime_ps": 7.9, "percent_of_heat": 2.6}, {"branch": 1, "at": "q = (1/5, 0, 1/7)", "equivalent_wavevectors": 4, "frequency_cm-1": 21, "speed_km_per_s": 2.4, "lifetime_ps": 21, "percent_of_heat": 2.4}, {"branch": 2, "at": "q = (1/5, 1/5, 1/7)", "equivalent_wavevectors": 8, "frequency_cm-1": 30, "speed_km_per_s": 2.3, "lifetime_ps": 10, "percent_of_heat": 2.3}], "heat_capacity_weighted_anharmonic_linewidth_percent_of_frequency": 4.2, "cubic_forces_at_classical_thermal_displacements_percent_of_harmonic": 24, "four_phonon_percent_of_heat_carrying_phonons_scattering": 8, "tunnelling_percent_of_conductivity": 18}, "ground_state": {"method": "r²SCAN", "program": "dft", "energy_above_hull_meV_per_atom": 0, "magnetic_order": "ferromagnetic", "kind_of_order_is_decided_in_this_method": false}, "notes_on_the_results": {"notes": ["The conductivity would be 7% higher without four-phonon scattering, and unchanged in the relaxation-time approximation.", "Our own correction for the longest sound waves, which phono3py's mesh samples poorly, gives 15% of the conductivity.", "The grains' walls are taken to scatter every phonon. The conductivity in grains includes 0.21 W/(m K) of tunnelling, which was calculated again with the walls' scattering added to the modes' widths. The values by axis within one grain include tunnelling.", "Tunnelling isn't calculated again for the mean values without four-phonon scattering and with one isotope of each element, but is held at 0.21 W/(m K).", "By the fitted force constants, the lowest optical mode at Γ is 46 cm⁻¹, moving the atoms mostly along c, with 91% of its kinetic energy on U; and the lowest mode of the waves that double the cell, at q = (1/2, 0, 0), is 29 cm⁻¹, moving the atoms mostly along c, with 75% of its kinetic energy on U and 17% on S. Under 40 cm⁻¹ the fit can be off by tens of cm⁻¹, and can hide a weak instability. A mode can be low because its atoms are heavy, so these shares needn't show which atom is held most loosely.", "At 600 K its phonons are strongly damped. Heat then also shifts their frequencies, which is left out, and can change the value by a third or more.", "A separate calculation of its harmonic spectrum, by frozen waves, found no imaginary mode at its own wavevectors.", "The remaining notes are on the crystal's structure and ground state.", "The magnetic order is undecided, since the lowest states are too close to rank with confidence.", "The ground state's bands, in r²SCAN, touch or overlap only slightly, and that functional can close a real gap.", "Spin–orbit coupling takes the ground state's density of states at the Fermi level from 0.09 to 0.14 per eV per atom."]}, "run_times": {"this_property": ["Drawing of randomly displaced supercells: 3 s on 4 vCPUs (AMD EPYC).", "r²SCAN single point, 41 runs (spin-polarised): from 11 min (96 atoms, 12 k-points) to 54 min (160 atoms, 8 k-points) on 16 vCPUs, summing to 19 h.", "r²SCAN single point, 9 runs (160 atoms, spin-polarised): from 18 min (2×2×2 k-mesh) to 37 min (8 k-points) on 32 vCPUs (Intel Xeon), summing to 4.2 h.", "phono3py and FourPhonon, phonon Boltzmann transport with three-phonon scattering and randomly sampled four-phonon processes, after a fit of force constants to given forces (32 atoms, 175 three-phonon q-points): 6.6 min on 16 vCPUs (AMD EPYC).", "Together these used 435 vCPU-hours."]}}